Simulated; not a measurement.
{"formula": "Ni3As", "space_group": "Cmcm", "property": "optical response and colour of a metal", "method": {"name": "r²SCAN", "program": "dft", "known_error": "In our tests on 21 metals, its reflectance near 633 nm missed the measured one by 4 percentage points in the median, but by 19 to 28 in copper, TiN and AuAl₂, and in an earlier test by 38 in VN."}, "notes": ["The spectrum is that of independent particles, without local fields or spin–orbit coupling. The free electrons' damping isn't calculated, but taken as 0.1 eV. The transitions between bands are smeared by 0.1 eV, and their lifetimes, which would smooth peaks and dips, are left out.", "A reflectance is a flat surface's at normal incidence, and the colour is that of its mirror reflection in daylight. They and ε are means over polarisations. The film is free-standing and has that mean ε, and the sunlight is AM1.5G. The sphere is far smaller than the wavelength, and a value for a range is a mean over photon energy.", "These are the figures of the magnetic order that is given, and can change much with that order. The plasma energy and colour can be far off if the moments are false.", "The lowest plasmon is taken as the first energy at which ε₁ rises through zero with an ε₂ under 2, or under 5 if that zero is sharp. The strongest peak of energy loss can lie far higher. Over 8 eV ε₁ often grazes zero, so the plasmon can be many eV wide, and another zero could have counted. Its energy hasn't been tested against measurement."], "caution": "The crystal's structure or ground state is in some doubt; see the notes after the results.", "values": {"unscreened_plasma_energy_of_free_electrons_eV": 3.58, "least_unscreened_plasma_energy_over_polarisations_eV": 3.08, "polarisation_of_plasmon_and_onset": "along c", "lowest_plasmon_eV": 18.44, "interband_onset_eV": null, "reflectance_percent": {"450 nm": 50, "550 nm": 58, "633 nm": 60, "650 nm": 60}, "permittivity_at_633_nm": {"ε1": -6.0, "ε2": 19}, "interband_ε2": {"0.5 eV": 114, "0.75 eV": 65, "1 eV": 38, "1.25 eV": 33, "1.5 eV": 25, "2 eV": 19, "3 eV": 11, "5 eV": 5.6}, "plasmonic_quality_−ε1/ε2_at_633_nm": 0.31, "colour_CIELAB": {"L*": 81, "a*": -1, "b*": 7, "C*": 7}, "sunlight_absorbed_by_an_opaque_piece_percent": 37, "daylight_through_a_10_nm_film_percent": 26, "width_of_hyperbolic_range_eV": 0.0, "absorption_of_a_small_sphere_in_water_um2_per_um3": {"400 to 700 nm": 19, "700 to 1350 nm": 4.9}, "mean_interband_ε2_from_800_to_2500_nm": 50}, "structure": {"cell": {"a": 3.542, "b": 15.044, "c": 3.555}, "sites": [["Ni", "4c", 0, 0.0576, 0.25], ["Ni", "4c", 0, 0.4403, 0.25], ["Ni", "4c", 0, 0.8111, 0.25], ["As", "4c", 0, 0.6595, 0.25]], "relaxed_in": "r²SCAN", "starting_structure": "a guess, made by putting other elements into another crystal's structure, and relaxing or resizing it with learned potentials"}, "ground_state": {"method": "r²SCAN", "program": "dft", "energy_above_hull_meV_per_atom": 40, "magnetic_order": "ferromagnetic", "kind_of_order_is_decided_in_this_method": false}, "notes_on_the_results": {"notes": ["The free electrons' plasma energy is 3.58 eV (3.3 along a, 3.1 along b and 4.2 along c). The plasmon is given for light polarised along c, where the crystal conducts best. That polarisation's ε₁ first rises through zero at 4.87 eV, but with an ε₂ of 5.6 that is too damped to count as a plasmon. The lowest zero that is sharp, or has little loss, is the plasmon at 18.44 eV.", "Up to 8 eV, the mean ε₂ of the transitions between bands has a local peak of 7.1 at 6.2 eV. For light polarised along c, the ε₂ of the transitions between bands is already over 1 at 0.3 eV, the lowest energy that is looked at, so no onset is given. A clear window, in which it stays under 1 just above the plasmon, is looked for only where the plasmon lies under 5 eV.", "At 633 nm, depending on the polarisation, it reflects 60% along a, 61% along b and 59% along c, a contrast of 2 points.", "Between 0.5 and 5 eV, a small sphere of it in water absorbs with its most prominent peak at 4.68 eV, where its cross-section for each volume is 68 μm² per μm³ and ε is −0.61 + 5.7i for the polarisation that absorbs most. The sphere's plasmon needs ε₁ near −3.5 and a small ε₂.", "From 6.14 eV to 6.59 eV, ε₁ is negative for one polarisation and positive for another, and that is the widest of several such stretches. But to count as hyperbolic it has to be larger in size than ε₂ in both, and no such range is 0.05 eV wide. Within that stretch it comes nearest at 6.36 eV, where ε is −1.2 + 6.4i along a, 2.1 + 8.0i along b and −0.18 + 6.1i along c.", "The remaining notes are on the crystal's structure and ground state.", "Another structure of this formula, one built by analogy with a form of Ni₃P, in space group I-4, lies 8 meV per atom below the crystal.", "The magnetic order is undecided, since the lowest states are too close to rank with confidence. DFT often gives a metal weak moments that the real one lacks, so this one's may not be real."]}, "run_times": {"this_property": ["r²SCAN single point with independent-particle optics (8 atoms, 1,050 k-points, 525-point k-mesh for the optics, 134 bands, k·p interpolation between the k-points, spin-polarised): 74 s on 16 vCPUs (AMD EPYC)."]}}